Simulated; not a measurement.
{"formula": "Hf2O(PO4)2", "space_group": "Cmce", "property": "Seebeck coefficient against doping and temperature", "of": {"carriers": "holes"}, "method": {"name": "Boltzmann equation at a constant relaxation time, on r²SCAN's bands with spin–orbit coupling", "program": "The DFT code and BoltzTraP2 26.3.1", "known_error": "In our only tests with gaps over 1 eV in r²SCAN, on three oxides and TiCoSb, whose gaps reach 2.2 eV, it fell short of all 14 measured coefficients, typically by a third. Our checks add no k-points between the lines that a note describes, so a value can occasionally be off by several times what they show, above all where many bands cross near an edge, as in a supercell."}, "notes": ["Each mass is that of one parabolic band with as many holes and the same conductivity or Seebeck coefficient.", "The values without an axis are for grains of all orientations side by side.", "While one sign of carrier conducts, the coefficient depends on how the relaxation time changes with energy, and not on its length. The second set of values has scattering in proportion to the density of states, which in doped crystals missed measurements by more, nearly always falling short, and sometimes had the wrong sign.", "Doping only moves the Fermi level in the static crystal's bands, which is crude at 10²¹ per cm³. Phonon drag and polarons are left out, and whether the crystal can be so doped or so heated isn't calculated.", "The remaining notes are on the crystal's structure and ground state.", "The gap in r²SCAN is typically 20 to 30% too narrow, by our tests."], "caution": "Some of these results are doubtful; see the notes after them.", "structure": {"cell": {"a": 6.61, "b": 8.661, "c": 11.864}, "sites": [["Hf", "8f", 0, 0.2059, 0.0621], ["P", "8f", 0, 0.1066, 0.3527], ["O", "4a", 0, 0, 0], ["O", "8f", 0, 0.0639, 0.6229], ["O", "8f", 0, 0.1383, 0.228], ["O", "16g", 0.1761, 0.1913, 0.415]], "relaxed_in": "r²SCAN", "starting_structure": "a calculated one from the Materials Cloud three-dimensional crystals database, as copied in the data set Massive Atomic Diversity"}, "values": {"net_doping_per_cm3": [1e+18, 1e+19, 1e+20, 1e+21], "seebeck_coefficient_microvolt_per_K": {"300 K": [678, 480, 283, 103], "600 K": [757, 559, 361, 172], "900 K": [805, 607, 409, 216]}, "seebeck_coefficient_with_scattering_by_density_of_states_microvolt_per_K": {"300 K": [650, 452, 254, 62], "600 K": [714, 515, 317, 123], "900 K": [759, 560, 362, 168]}, "seebeck_coefficient_by_axis_microvolt_per_K": {"a": {"300 K": [666, 467, 269, 79], "600 K": [729, 531, 333, 139], "900 K": [779, 581, 383, 190]}, "b": {"300 K": [686, 488, 291, 105], "600 K": [751, 553, 355, 159], "900 K": [789, 590, 392, 195]}, "c": {"300 K": [824, 627, 440, 286], "600 K": [900, 702, 502, 289], "900 K": [896, 697, 498, 292]}}, "conductivity_over_relaxation_time_1e18_per_ohm_m_s": {"300 K": [0.0084, 0.084, 0.83, 7.0], "600 K": [0.0063, 0.063, 0.62, 5.5], "900 K": [0.0048, 0.048, 0.48, 4.4]}, "conductivity_over_relaxation_time_by_axis_1e18_per_ohm_m_s": {"a": {"300 K": [0.015, 0.15, 1.4, 11], "600 K": [0.0092, 0.092, 0.9, 7.2], "900 K": [0.0062, 0.062, 0.61, 5.2]}, "b": {"300 K": [0.0099, 0.099, 0.98, 8.9], "600 K": [0.0075, 0.075, 0.74, 6.6], "900 K": [0.0055, 0.055, 0.54, 4.9]}, "c": {"300 K": [0.00073, 0.0074, 0.076, 1.3], "600 K": [0.0021, 0.021, 0.22, 2.7], "900 K": [0.0028, 0.028, 0.28, 3.0]}}, "fermi_level_below_the_valence_band_top_eV": {"300 K": [-0.15, -0.09, -0.03, 0.06], "600 K": [-0.35, -0.23, -0.11, 0.03], "900 K": [-0.58, -0.4, -0.22, -0.03]}, "conductivity_mass_in_electron_masses": {"300 K": [3.4, 3.4, 3.4, 4.0], "600 K": [4.5, 4.5, 4.5, 5.1], "900 K": [5.8, 5.8, 5.9, 6.4]}, "seebeck_mass_in_electron_masses": {"300 K": [4.2, 4.2, 4.1, 3.7], "600 K": [3.9, 3.9, 3.8, 3.7], "900 K": [3.7, 3.7, 3.7, 3.7]}, "highest_power_factor_over_relaxation_time_1e10_W_per_m_K2_s": {"300 K": 8.9, "600 K": 16, "900 K": 20}, "doping_at_that_power_factor_per_cm3": {"300 K": 4e+20, "600 K": 1e+21, "900 K": 1e+21}, "seebeck_coefficient_at_that_power_factor_microvolt_per_K": {"300 K": 169, "600 K": 175, "900 K": 216}, "gap_of_these_bands_eV": 5.52}, "ground_state": {"method": "r²SCAN", "program": "dft", "energy_above_hull_meV_per_atom": 5, "magnetic_order": "none"}, "notes_on_the_results": {"notes": ["The bands have a gap of 5.52 eV, against a gap of 5.55 eV without spin–orbit coupling.", "Within 0.3 eV of their top, the valence bands have maxima at the zone-boundary point k = (0, 0, 0.5) (one valley, shared by 2 bands), at a point near k = (0, 0.5, 0.5) (2 valleys, 0.26 eV lower) and at a point near k = (0, 0.42, 0.5) (2 valleys, 0.27 eV lower). Here k is in the reciprocal axes of the conventional cell. Valleys with a barrier of under 15 meV between them count as one. Where two bands cross, the interpolation can make the crossing look like a valley.", "The sums count the calculated bands' states within 1.2 eV of the band edges, with BoltzTraP2's limit on the Fermi function's argument (fd._FD_XMAX) set to 60. For the second set, our script finds the mean squared velocity at each energy in bins of 0.005 meV, on up to eight randomly shifted k-meshes.", "BoltzTraP2 interpolated the bands from 280 k-points that symmetry leaves distinct, and misses further points near the edges by about 1 meV. The crystal's lattice planes lie up to 11.9 Å apart, so each k-point near a band edge was put on a line of 12 across the zone, at right angles to those planes. As a check, the sums were repeated with lines of half as many, and with a Fourier series that is smoother from one line to the next, each time with other random shifts. That changes the given tables of Seebeck coefficients and conductivities by 4% or less, with a coefficient's size taken as at least 86 μV/K and at most 500.", "The highest power factor is sought among the dopings of 10¹⁷ to 10²¹ per cm³ that give the coefficient the carriers' own sign, and leave the Fermi level within 0.5 eV of the gap. At 900 K it is still rising at one of those limits.", "The remaining notes are on the crystal's structure and ground state.", "The crystal lies 5 meV per atom above another structure of this formula, one from the Materials Project in space group C2/m."]}, "run_times": {"this_property": ["r²SCAN+SOC single point with band energies, 2 runs (26 atoms, 30 k-points): 32 s (bands at 32 k-points) and 78 s (bands at 100 k-points) on 16 vCPUs (AMD EPYC).", "r²SCAN+SOC single point with band energies, 2 runs (26 atoms, 30 k-points, bands at 97 k-points): 3.1 to 8.8 min each on 16 vCPUs (Intel Xeon).", "BoltzTraP2, band interpolation and Boltzmann transport, 3 runs (26 atoms, 20 bands): from 17 s to 22 s (both of those: 280 irreducible k-points) on 4 vCPUs (AMD EPYC), summing to 59 s.", "BoltzTraP2, band interpolation and search for valleys (26 atoms, 20 bands, 92 irreducible k-points): 1 s on 4 vCPUs (AMD EPYC).", "Together these used 3.7 vCPU-hours."]}}